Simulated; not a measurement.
{"formula": "Ca4Ag3In", "space_group": "Pmm2", "property": "optical response and colour of a metal", "method": {"name": "r²SCAN", "program": "dft", "known_error": "In our tests on 21 metals, its reflectance near 633 nm missed the measured one by 4 percentage points in the median, but by 19 to 28 in copper, TiN and AuAl₂, and in an earlier test by 38 in VN."}, "notes": ["The spectrum is that of independent particles, without local fields or spin–orbit coupling. The free electrons' damping isn't calculated, but taken as 0.1 eV. The transitions between bands are smeared by 0.1 eV, and their lifetimes, which would smooth peaks and dips, are left out.", "A reflectance is a flat surface's at normal incidence, and the colour is that of its mirror reflection in daylight. They and ε are means over polarisations. The film is free-standing and has that mean ε, and the sunlight is AM1.5G. The sphere is far smaller than the wavelength, and a value for a range is a mean over photon energy.", "r²SCAN puts the filled d bands of Ag too high, so any transitions from them begin too low, in a true metal by some tenths of an eV.", "The lowest plasmon is taken as the first energy at which ε₁ rises through zero with an ε₂ under 2, or under 5 if that zero is sharp. The strongest peak of energy loss can lie far higher. Over 8 eV ε₁ often grazes zero, so the plasmon can be many eV wide, and another zero could have counted. Its energy hasn't been tested against measurement."], "caution": "The crystal's structure or ground state is in some doubt; see the notes after the results.", "structure": {"cell": {"a": 4.058, "b": 4.768, "c": 11.445}, "sites": [["Ca", "1a", 0, 0, 0], ["Ca", "1b", 0, 0.5, 0.2974], ["Ca", "1c", 0.5, 0, 0.5058], ["Ca", "1d", 0.5, 0.5, 0.7839], ["Ag", "1a", 0, 0, 0.7158], ["Ag", "1b", 0, 0.5, 0.5753], ["Ag", "1c", 0.5, 0, 0.2196], ["In", "1d", 0.5, 0.5, 0.0739]], "relaxed_in": "r²SCAN", "starting_structure": "a calculated one from the Alexandria database"}, "values": {"unscreened_plasma_energy_of_free_electrons_eV": 3.67, "least_unscreened_plasma_energy_over_polarisations_eV": 3.01, "polarisation_of_plasmon_and_onset": "along b", "lowest_plasmon_eV": 10.14, "interband_onset_eV": null, "reflectance_percent": {"450 nm": 61, "550 nm": 68, "633 nm": 68, "650 nm": 69}, "permittivity_at_633_nm": {"ε1": -9.7, "ε2": 9.3}, "interband_ε2": {"0.5 eV": 88, "0.75 eV": 47, "1 eV": 25, "1.25 eV": 19, "1.5 eV": 17, "2 eV": 8.9, "3 eV": 3.4, "5 eV": 3.6}, "plasmonic_quality_−ε1/ε2_at_633_nm": 1.0, "colour_CIELAB": {"L*": 86, "a*": -2, "b*": 5, "C*": 6}, "sunlight_absorbed_by_an_opaque_piece_percent": 30, "daylight_through_a_10_nm_film_percent": 43, "width_of_hyperbolic_range_eV": 0.0, "absorption_of_a_small_sphere_in_water_um2_per_um3": {"400 to 700 nm": 42, "700 to 1350 nm": 5.3}, "mean_interband_ε2_from_800_to_2500_nm": 34}, "ground_state": {"method": "r²SCAN", "program": "dft", "energy_above_hull_meV_per_atom": 28, "magnetic_order": "none"}, "notes_on_the_results": {"notes": ["The free electrons' plasma energy is 3.67 eV (3.7 along a, 4.2 along b and 3.0 along c). The plasmon is given for light polarised along b, where the crystal conducts best. That polarisation's ε₁ first rises through zero at 4.24 eV, but with an ε₂ of 3.2 that is too damped to count as a plasmon. With such a loss a zero counts only if its width is under a fifth of its energy, and this one's width is 3.20 eV. The lowest zero that is sharp, or has little loss, is the plasmon at 10.14 eV. By axis, the lowest plasmons are: none under 8 eV (a zero at 4.20 eV is too damped) along a, none under 8 eV (a zero at 4.24 eV is too damped) along b and 4.26 eV along c.", "Up to 8 eV, the mean ε₂ of the transitions between bands has a local peak of 3.9 at 5.3 eV. For light polarised along b, the ε₂ of the transitions between bands is already over 1 at 0.3 eV, the lowest energy that is looked at, so no onset is given. A clear window, in which it stays under 1 just above the plasmon, is looked for only where the plasmon lies under 5 eV.", "At 633 nm, depending on the polarisation, it reflects 64% along a, 71% along b and 70% along c, a contrast of 7 points.", "Between 0.5 and 5 eV, a small sphere of it in water absorbs with its most prominent peak at 3.34 eV, where its cross-section for each volume is 114 μm² per μm³ and ε is −3.3 + 2.8i for the polarisation that absorbs most. The sphere's plasmon needs ε₁ near −3.5 and a small ε₂.", "From 5.15 eV to 5.95 eV, ε₁ is negative for one polarisation and positive for another. But to count as hyperbolic it has to be larger in size than ε₂ in both, and no such range is 0.05 eV wide. Within that stretch it comes nearest at 5.68 eV, where ε is 1.1 + 3.7i along a, −0.84 + 3.4i along b and −0.53 + 3.9i along c.", "The remaining notes are on the crystal's structure and ground state.", "Another structure of this formula, one from Alexandria in space group R-3m, lies 10 meV per atom below the crystal."]}, "run_times": {"this_property": ["r²SCAN single point with independent-particle optics (8 atoms, 288 k-points, 144-point k-mesh for the optics, 139 bands, k·p interpolation between the k-points): 1.7 min on 4 vCPUs (AMD EPYC)."]}}